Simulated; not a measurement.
{"formula": "ScNb2C3", "space_group": "Pnma", "property": "optical response and colour of a metal", "method": {"name": "r²SCAN", "program": "dft", "known_error": "In our tests on 21 metals, its reflectance near 633 nm missed the measured one by 4 percentage points in the median, but by 19 to 28 in copper, TiN and AuAl₂, and in an earlier test by 38 in VN."}, "notes": ["The spectrum is that of independent particles, without local fields or spin–orbit coupling. The free electrons' damping isn't calculated, but taken as 0.1 eV. The transitions between bands are smeared by 0.1 eV, and their lifetimes, which would smooth peaks and dips, are left out.", "A reflectance is a flat surface's at normal incidence, and the colour is that of its mirror reflection in daylight. They and ε are means over polarisations. The film is free-standing and has that mean ε, and the sunlight is AM1.5G. The sphere is far smaller than the wavelength, and a value for a range is a mean over photon energy.", "The lowest plasmon is taken as the first energy at which ε₁ rises through zero with an ε₂ under 2, or under 5 if that zero is sharp. The strongest peak of energy loss can lie far higher. Over 8 eV ε₁ often grazes zero, so the plasmon can be many eV wide, and another zero could have counted. Its energy hasn't been tested against measurement."], "structure": {"cell": {"a": 6.381, "b": 4.516, "c": 9.573}, "sites": [["Sc", "4c", 0.1256, 0.25, 0.0811], ["Nb", "4c", 0.122, 0.25, 0.751], ["Nb", "4c", 0.1259, 0.25, 0.4162], ["C", "4c", 0.3672, 0.25, 0.5874], ["C", "4c", 0.3763, 0.25, 0.2502], ["C", "4c", 0.3782, 0.25, 0.915]], "relaxed_in": "r²SCAN", "starting_structure": "a calculated one from the Alexandria database"}, "values": {"unscreened_plasma_energy_of_free_electrons_eV": 4.11, "least_unscreened_plasma_energy_over_polarisations_eV": 3.54, "polarisation_of_plasmon_and_onset": "along b", "lowest_plasmon_eV": 21.91, "interband_onset_eV": null, "reflectance_percent": {"450 nm": 43, "550 nm": 41, "633 nm": 41, "650 nm": 41}, "permittivity_at_633_nm": {"ε1": 7.5, "ε2": 13}, "interband_ε2": {"0.5 eV": 75, "0.75 eV": 29, "1 eV": 15, "1.25 eV": 11, "1.5 eV": 9.8, "2 eV": 12, "3 eV": 15, "5 eV": 11}, "colour_CIELAB": {"L*": 70, "a*": -1, "b*": -2, "C*": 2}, "sunlight_absorbed_by_an_opaque_piece_percent": 50, "daylight_through_a_10_nm_film_percent": 31, "width_of_hyperbolic_range_eV": 0.0, "absorption_of_a_small_sphere_in_water_um2_per_um3": {"400 to 700 nm": 11, "700 to 1350 nm": 9.0}, "mean_interband_ε2_from_800_to_2500_nm": 23}, "ground_state": {"method": "r²SCAN", "program": "dft", "energy_above_hull_meV_per_atom": 0, "magnetic_order": "none"}, "notes_on_the_results": {"notes": ["The free electrons' plasma energy is 4.11 eV (4.2 along a, 4.6 along b and 3.5 along c). The plasmon is given for light polarised along b, where the crystal conducts best. That polarisation's ε₁ first rises through zero at 1.32 eV, but with an ε₂ of 12 that is too damped to count as a plasmon. The lowest zero that is sharp, or has little loss, is the plasmon at 21.91 eV.", "Up to 8 eV, the mean ε₂ of the transitions between bands has a local peak of 16 at 3.6 eV. For light polarised along b, the ε₂ of the transitions between bands is already over 1 at 0.3 eV, the lowest energy that is looked at, so no onset is given. A clear window, in which it stays under 1 just above the plasmon, is looked for only where the plasmon lies under 5 eV.", "At 633 nm, depending on the polarisation, it reflects 40% along a, 42% along b and 40% along c, a contrast of 2 points.", "Between 0.5 and 5 eV, a small sphere of it in water absorbs with its most prominent peak at 1.34 eV, where its cross-section for each volume is 13 μm² per μm³ and ε is −1.7 + 9.4i for the polarisation that absorbs most. By 5 eV that cross-section has risen further, to 43. The sphere's plasmon needs ε₁ near −3.5 and a small ε₂.", "From 4.33 eV to 5.12 eV, ε₁ is negative for one polarisation and positive for another, and that is the widest of several such stretches. But to count as hyperbolic it has to be larger in size than ε₂ in both, and no such range is 0.05 eV wide. Within that stretch it comes nearest at 4.72 eV, where ε is −0.59 + 12i along a, 0.98 + 12i along b and −0.07 + 12i along c."]}, "run_times": {"this_property": ["r²SCAN single point with independent-particle optics (24 atoms, 210 k-points, 105-point k-mesh for the optics, 251 bands, k·p interpolation between the k-points): 9.4 min on 4 vCPUs (Intel Xeon Platinum 8124M)."]}}